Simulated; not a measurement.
{"molecule": "Pd(OH)(hfac)", "what": "The cross section and rate for the ionisation of (hexafluoroacetylacetonato)(hydroxo)palladium by electrons, with its polarisability, in the gas", "formula": "C5H2F6O3Pd", "ligands": {"OH": "hydroxo", "hfac": "hexafluoroacetylacetonato"}, "about": "Each species is calculated as one molecule in vacuum, in its lowest form found. Molecules are chosen to fill series, and some have never been made.", "series": ["The ions of M(OH)(hfac), in the gas", "The ions of Pd(hfac)X, in the gas", "The ions of Pd(OH)X, in the gas", "The ions of Pd(OH)₂₋ₙ(hfac)ₙ, in the gas"], "method": {"structure": "The lowest form found of the neutral, a singlet, from starts that the learned potential OrbMol-v2 proposed. It was relaxed in ωB97X-D3(BJ), in PySCF.", "cross_section": "The binary-encounter-Bethe (BEB) model of Kim and Rudd (Phys. Rev. A 50, 3954), a formula with no fitted constant, on the binding and kinetic energies of Hartree–Fock orbitals from PySCF 2.15.1. Those are in def2-TZVP. The level with the largest share (73%) of the orbital that ωB97X-D3(BJ)'s ion lacks is moved to ωB97M-V's vertical ionisation energy, as is any that lies above that, and the others keep Hartree–Fock's energies, which are often too deep. The rates depend strongly on those levels, so they're rougher than the peak. It's the total over all the ions that a collision gives, but leaves out excitation followed by autoionisation. Orbitals of like energies are listed together. Atoms beyond Ne have that basis uncontracted, and SBKJC core potentials, after Huo and Kim (Chem. Phys. Lett. 319, 576). Ionisation from those cores is left out.", "on_G₀W₀'s_levels": "The same sum, on ωB97X-D3(BJ)'s orbitals in that basis, with their binding energies from PySCF's G₀W₀ (density-fitted, by analytic continuation), and with no level moved. Each estimates a band of the photoelectron spectrum, without spin–orbit coupling, though beyond about 20 eV a real band often breaks up into satellites. Levels that DFT puts deeper than 40 eV only keep DFT's energies, and are marked so. A level's make-up is Löwdin's, in the free atoms' orbitals.", "dipole_and_polarisability": "ωB97M-V without its VV10 term, in PySCF, with all electrons in x2c-TZVPPall and diffuse functions. The polarisability is the electronic part alone, from the dipole in small static fields."}, "checks_against_measurements": ["On 1 measured peak cross section of a transition metal's compound, BEB on Hartree–Fock's levels is off by 0.30 Å² (2.0%), but that is too few to judge. BEB on G₀W₀'s levels is off by 9.7%.", "The rates, and the cross sections away from the peak, aren't checked.", "On 23 measured first photoelectron bands of transition metals' compounds (mostly closed shells), G₀W₀ is off by a mean of 0.25 eV (2.6%) and at most 0.7 eV, which passes the limit of 5% that was set beforehand. Their deeper levels aren't checked.", "On 16 measured polarisabilities (of hydrides, halides, three metallocenes and OsO4), ωB97M-V is off by a mean of 0.31 Å³ (3.6%), which passes the limit of 6% that was set beforehand, as do its trends. It had no case like this one, so this counts as unchecked."], "vertical_ionisation_energy_eV": {"ωB97M-V": 9.51, "PBE0-D3(BJ)": 9.17, "r²SCAN-D4": 8.8, "B2GP-PLYP-D3(BJ)": 9.71}, "Hartree–Fock_orbitals_[binding_eV,kinetic_eV,electrons]": [[10.8, 46.9, 2], [11.9, 66.4, 2, "moved to the ionisation energy"], [12.5, 67.8, 2], [13.2, 75.6, 2], [14.1, 81.7, 2], [14.4, 70.5, 2], [14.9, 75.8, 2], [15.4, 70.3, 4], [17.0, 60.3, 4], [17.7, 57.1, 4], [17.7, 70.8, 2], [18.4, 94.6, 4], [18.8, 89.0, 8], [19.1, 63.3, 2], [19.9, 81.7, 6], [20.1, 83.1, 2], [20.6, 66.1, 2], [21.7, 63.0, 4], [23.1, 74.8, 8], [24.2, 60.8, 2], [25.3, 68.8, 2], [27.5, 68.8, 2], [28.8, 63.6, 2], [30.6, 49.7, 2], [34.4, 73.5, 2], [39.5, 71.2, 4], [45.2, 105.0, 8], [47.8, 91.1, 4], [71.6, 70.8, 6], [111.1, 44.9, 2], [309.2, 436.0, 6], [314.1, 436.5, 4], [560.2, 794.4, 6], [717.4, 1013.4, 12]], "BEB_cross_section_Å²": {"10 eV": 0.0432, "12 eV": 0.336, "15 eV": 1.1, "20 eV": 3.42, "30 eV": 9.46, "50 eV": 16.6, "70 eV": 19.5, "100 eV": 20.9, "200 eV": 19.0, "500 eV": 12.5, "1000 eV": 7.91}, "its_peak": {"eV": 110, "Å²": 20.9}, "BEB_rate_coefficient_for_Maxwellian_electrons_m³_per_s": {"kT = 2 eV": {"value": 2e-16, "with_the_methods'_highest_and_lowest_ionisation_energies": [1.9e-16, 2.6e-16]}, "kT = 3 eV": {"value": 1.8e-15, "with_the_methods'_highest_and_lowest_ionisation_energies": [1.7e-15, 2.1e-15]}, "kT = 5 eV": {"value": 1.4e-14, "with_the_methods'_highest_and_lowest_ionisation_energies": [1.4e-14, 1.5e-14]}, "kT = 10 eV": {"value": 9.4e-14, "with_the_methods'_highest_and_lowest_ionisation_energies": [9.3e-14, 9.7e-14]}}, "on_G₀W₀'s_levels": {"G₀W₀_levels_[binding_eV,kinetic_eV,electrons,make-up]": [[9.6, 73.9, 2, "56% O 2p, 30% Pd 4d"], [10.5, 54.3, 2, "45% O 2p, 38% C 2p"], [10.5, 75.6, 2, "59% Pd 4d, 30% O 2p"], [11.0, 78.9, 2, "50% O 2p, 39% Pd 4d"], [11.3, 78.0, 2, "83% Pd 4d"], [11.9, 78.4, 2, "49% Pd 4d, 30% O 2p"], [12.7, 68.6, 2, "56% Pd 4d, 37% O 2p"], [13.0, 69.6, 4, "45% O 2p, 21% Pd 4d"], [15.2, 75.8, 6, "51% F 2p, 24% O 2p"], [15.7, 90.0, 6, "86% F 2p"], [16.3, 59.9, 2, "43% O 2p"], [16.3, 84.2, 6, "79% F 2p"], [16.4, 68.4, 2, "53% F 2p, 23% C 2p"], [17.1, 65.6, 2, "48% F 2p, 21% O 2p"], [17.2, 77.7, 6, "79% F 2p"], [17.4, 80.8, 2, "89% F 2p"], [18.0, 60.2, 2, "41% O 2p, 31% C 2p"], [18.9, 57.8, 2, "41% O 2p"], [19.0, 63.6, 2, "35% F 2p, 33% C 2p"], [20.8, 75.8, 8, "70% F 2p"], [21.4, 61.1, 2, "43% F 2p, 37% C 2p"], [22.5, 72.3, 2, "48% F 2p, 22% C 2p"], [24.1, 70.5, 2, "34% F 2p, 22% C 2s"], [25.0, 64.2, 2, "30% C 2p, 26% C 2s"], [26.1, 50.8, 2, "48% C 2s, 30% C 2p"], [29.7, 74.5, 2, "76% O 2s"], [33.3, 72.2, 4, "57% O 2s"], [38.6, 105.4, 8, "81% F 2s"], [40.2, 89.3, 4, "68% F 2s, 21% C 2s", "DFT's"], [61.9, 71.0, 4, "100% Pd 4p", "DFT's"], [62.7, 70.9, 2, "99% Pd 4p", "DFT's"], [97.5, 45.5, 2, "99% Pd 4s", "DFT's"], [282.7, 435.4, 6, "99% C 1s", "DFT's"], [287.3, 435.9, 4, "100% C 1s", "DFT's"], [524.1, 793.8, 6, "100% O 1s", "DFT's"], [675.4, 1012.8, 12, "100% F 1s", "DFT's"]], "BEB_cross_section_Å²": {"10 eV": 0.0324, "12 eV": 0.528, "15 eV": 1.99, "20 eV": 5.81, "30 eV": 13.4, "50 eV": 21.4, "70 eV": 24.5, "100 eV": 25.7, "200 eV": 22.8, "500 eV": 14.7, "1000 eV": 9.3}, "its_peak": {"eV": 102, "Å²": 25.7}, "BEB_rate_coefficient_for_Maxwellian_electrons_m³_per_s": {"kT = 2 eV": 3.3e-16, "kT = 3 eV": 3e-15, "kT = 5 eV": 2.2e-14, "kT = 10 eV": 1.3e-13}, "agreement": "Its first level, at 9.59 eV, is 1% above ωB97M-V's vertical ionisation energy. Its peak is 23% above that on Hartree–Fock's levels, and its rate at kT = 3 eV is 66% above theirs."}, "in_ωB97M-V": {"dipole_moment_D": 1.01, "mean_polarisability_Å³": 16.8}, "atoms_in_ωB97X-D3(BJ)_Å": "Pd 0.000 0.000 0.000; O -0.641 1.762 0.011; H -0.342 2.279 0.770; F 0.439 -4.687 0.191; C 1.584 -3.990 0.180; F 2.445 -4.591 1.014; F 2.098 -4.042 -1.056; C 1.305 -2.521 0.576; O 0.557 -1.929 -0.239; C 1.880 -2.019 1.756; C 1.692 -0.713 2.213; C 2.393 -0.276 3.522; F 3.283 0.691 3.258; F 3.044 -1.287 4.117; F 1.492 0.203 4.388; O 1.020 0.231 1.708; H 2.506 -2.684 2.346", "run_times": ["ωB97X-D3(BJ) relaxations of a neutral species, with its vibrations, and its single points in four functionals and with spin–orbit coupling, and its ions at that structure, its Hartree–Fock orbitals and its dipole in small fields, in PySCF (17 atoms): 2,336 s on 16 vCPUs (AMD EPYC).", "ωB97X-D3(BJ) single points of a neutral and its cation, with the neutral's Hartree–Fock orbitals and G0W0 levels, in PySCF (17 atoms): 294 s on 16 vCPUs (AMD EPYC)."]}